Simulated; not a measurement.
{"formula": "HfAg", "space_group": "P4/nmm", "property": "optical response and colour of a metal", "method": {"name": "r²SCAN", "program": "dft", "known_error": "In our tests on 21 metals, its reflectance near 633 nm missed the measured one by 4 percentage points in the median, but by 19 to 28 in copper, TiN and AuAl₂, and in an earlier test by 38 in VN."}, "notes": ["The spectrum is that of independent particles, without local fields or spin–orbit coupling. The free electrons' damping isn't calculated, but taken as 0.1 eV. The transitions between bands are smeared by 0.1 eV, and their lifetimes, which would smooth peaks and dips, are left out.", "A reflectance is a flat surface's at normal incidence, and the colour is that of its mirror reflection in daylight. They and ε are means over polarisations. The film is free-standing and has that mean ε, and the sunlight is AM1.5G. The sphere is far smaller than the wavelength, and a value for a range is a mean over photon energy.", "r²SCAN puts the filled d bands of Ag too high, so any transitions from them begin too low, in a true metal by some tenths of an eV.", "The lowest plasmon is taken as the first energy at which ε₁ rises through zero with an ε₂ under 2, or under 5 if that zero is sharp. The strongest peak of energy loss can lie far higher. Over 8 eV ε₁ often grazes zero, so the plasmon can be many eV wide, and another zero could have counted. Its energy hasn't been tested against measurement."], "values": {"unscreened_plasma_energy_of_free_electrons_eV": 4.4, "least_unscreened_plasma_energy_over_polarisations_eV": 3.81, "polarisation_of_plasmon_and_onset": "across c", "lowest_plasmon_eV": 11.94, "interband_onset_eV": null, "reflectance_percent": {"450 nm": 55, "550 nm": 55, "633 nm": 55, "650 nm": 55}, "permittivity_at_633_nm": {"ε1": 6.5, "ε2": 27}, "interband_ε2": {"0.5 eV": 5.2, "0.75 eV": 5.7, "1 eV": 13, "1.25 eV": 17, "1.5 eV": 22, "2 eV": 27, "3 eV": 22, "5 eV": 5.4}, "colour_CIELAB": {"L*": 79, "a*": 1, "b*": 0, "C*": 1}, "sunlight_absorbed_by_an_opaque_piece_percent": 46, "daylight_through_a_10_nm_film_percent": 18, "width_of_hyperbolic_range_eV": 0.0, "absorption_of_a_small_sphere_in_water_um2_per_um3": {"400 to 700 nm": 11, "700 to 1350 nm": 3.9}, "mean_interband_ε2_from_800_to_2500_nm": 12}, "structure": {"origin_choice": 2, "cell": {"a": 3.423, "c": 6.592}, "sites": [["Hf", "2c", 0.25, 0.25, 0.1415], ["Ag", "2c", 0.25, 0.25, 0.6145]], "relaxed_in": "r²SCAN", "starting_structure": "a calculated one from the Materials Project"}, "ground_state": {"method": "r²SCAN", "program": "dft", "energy_above_hull_meV_per_atom": 0, "magnetic_order": "none"}, "notes_on_the_results": {"notes": ["The free electrons' plasma energy is 4.40 eV (4.7 across c and 3.8 along c). The plasmon is given for light polarised across c, where the crystal conducts best. That polarisation's ε₁ first rises through zero at 0.83 eV, but with an ε₂ of 11 that is too damped to count as a plasmon. The lowest zero that is sharp, or has little loss, is the plasmon at 11.94 eV. By axis, the lowest plasmons are: none under 8 eV (a zero at 0.83 eV is too damped) across c and 7.88 eV (a zero at 0.76 eV is too damped) along c.", "Up to 8 eV, the mean ε₂ of the transitions between bands has local peaks of 29 at 1.8 eV and 7.0 at 5.8 eV. For light polarised across c, the ε₂ of the transitions between bands is already over 1 at 0.3 eV, the lowest energy that is looked at, so no onset is given. A clear window, in which it stays under 1 just above the plasmon, is looked for only where the plasmon lies under 5 eV.", "Between 0.5 and 5 eV, a small sphere of it in water absorbs with its most prominent peak at 4.84 eV, where its cross-section for each volume is 75 μm² per μm³ and ε is −3.3 + 6.0i for the polarisation that absorbs most. The sphere's plasmon needs ε₁ near −3.5 and a small ε₂.", "From 4.86 eV to 6.73 eV, ε₁ is negative for one polarisation and positive for another, and that is the widest of several such stretches. But to count as hyperbolic it has to be larger in size than ε₂ in both, and no such range is 0.05 eV wide. Within that stretch it comes nearest at 6.24 eV, where ε is 1.6 + 6.5i across c and −1.8 + 5.2i along c."]}, "run_times": {"this_property": ["r²SCAN single point with independent-particle optics (4 atoms, 810 k-points, 34 empty bands): 7.5 min on 4 vCPUs (AMD EPYC)."]}}